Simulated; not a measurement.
{"formula": "Zn5SeS4", "space_group": "I-4m2", "property": "point defect", "of": {"defect": "Li on Zn's site", "site": ["Zn", "4e", 0, 0, 0.4022]}, "method": {"name": "DD-RSH-CAM supercell at one k-point, with the atoms held where r²SCAN left them after a search in PBEsol, and corrected for its size", "program": "VASP 6.6.1, with our DFT code for the band gap and the permittivities, and pydefect 0.10.1 for the correction", "known_error": "Four deep acceptors' levels were 0.4 to 1.2 eV deeper than measured."}, "notes": ["Charges from +1 to −1 were calculated, in a supercell of 90 atoms whose images lie 11.6 Å apart. There, at one mean-value k-point, away from Γ, VASP relaxed twelve defect structures with PBEsol, and then, with r²SCAN, the best at each charge that the defect held. A relaxation stops, often at its first step in the second functional, once it is predicted to gain under 4 meV more in the first or 8 meV in the second, and that gain is counted. One that runs out of steps may have up to 50 meV left. The size correction (after Kumagai and Oba) uses a static permittivity of 8.7. Of three sites it is on the one that is lowest at a charge of −1, by 0.00 and 0.05 eV in PBEsol. Its other charges were started only there, and on another site its levels may differ.", "This Li has no valence electron left to give once the defect's charge is −1, so at +1 the further holes are on the host's atoms. Only the nearest neighbours are listed, so longer bonds may be left out.", "The remaining notes are on the crystal's structure and ground state.", "The gap in r²SCAN is typically 20 to 30% too narrow, by our tests."], "caution": "Some of these results are doubtful; see the notes after them.", "structure": {"cell": {"a": 3.851, "c": 27.201}, "sites": [["Zn", "2a", 0, 0, 0], ["Zn", "4e", 0, 0, 0.1957], ["Zn", "4e", 0, 0, 0.4022], ["Se", "2c", 0, 0.5, 0.25], ["S", "4f", 0, 0.5, 0.0489], ["S", "4f", 0, 0.5, 0.6468]], "relaxed_in": "r²SCAN", "starting_structure": "a calculated one from the Materials Project"}, "values": {"host_band_gap_eV": 3.71, "stable_charges": [1, -1], "further_charges_may_be_stable": true, "transition_levels": [{"charges": "+1/-1", "above_valence_band_eV": 0.46, "below_conduction_band_eV": 3.25}]}, "ground_state": {"method": "r²SCAN", "program": "our DFT code", "energy_above_hull_meV_per_atom": 6, "magnetic_order": "none"}, "notes_on_the_results": {"notes": ["VASP then ran DD-RSH-CAM on three of the defect's structures and on the perfect cell, with the atoms held. Those are the states that were stable in r²SCAN or might become so, and the hybrid hasn't tested any other charge. The valence-band top is the perfect cell's highest level, moved by r²SCAN's step from its k-point to the true top, and the gap of 3.7 eV is DD-RSH-CAM's by our DFT code. DD-RSH-CAM's share of exact exchange falls from 100% at short range to 18% at long range, which is the inverse of the crystal's electronic permittivity, and is half way between at 0.4 Å.", "As the Fermi level rises through the gap, the defect's charge goes from +1 to −1. (+1/−1) lies 0.46 eV above the valence-band top and 3.25 eV below the conduction-band bottom. It takes more than one electron at once (negative U), and there the charge 0 lies 0.34 eV higher by a hydrogen-like estimate.", "Counting from the valence-band top, the study from r²SCAN's energies, in HSE06's gap of 3.0 eV, has (0/−1) shallow, about 0.12 eV from the valence-band top by a hydrogen-like model.", "At a charge of −1, it has 4 S at 2.38 Å, where Zn had 4 S at 2.34 Å. At a charge of +1, it has 4 S at 2.27 to 2.40 Å, where Zn had 4 S at 2.34 Å, and lies 0.5 Å off the site, and 2 S atoms have moved 0.9 Å off their sites, and two S have formed a bond of 2.12 Å.", "In DD-RSH-CAM some of the charge is in a band at a charge of 0, so that state is left out.", "A charge of 0 came out stable in r²SCAN, and here its energy is only an estimate, so the level that skips it may be false."]}, "run_times": {"this_property": ["Our DFT code, r²SCAN DFPT permittivity and Born charges with their ground state (10 atoms, 81 k-points, further k-points of its own for the field's response): 19 s on 16 vCPUs (AMD EPYC).", "Our DFT code, RPA@r²SCAN dielectric matrix at one q-point with its ground state (10 atoms, 9 k-points, 841 empty bands, 150 eV screening cutoff): 36 s on 16 vCPUs (AMD EPYC).", "Our DFT code, DD-RSH-CAM single point (10 atoms, 49 k-points): 44 s on 16 vCPUs (AMD EPYC).", "Our DFT code, r²SCAN single point (10 atoms, 49 k-points): 9 s on 4 vCPUs (AMD EPYC).", "Our DFT code, HSE06 single point (10 atoms, 49 k-points): 41 s on 16 vCPUs (AMD EPYC).", "Our DFT code, r²SCAN single point with band energies (10 atoms, 144 k-points, bands at 4 k-points): 14 s on 4 vCPUs (AMD EPYC).", "Our DFT code, r²SCAN DFPT Γ-point phonons, permittivity and Born charges with their ground state (10 atoms, 81 k-points, further k-points of its own for the field's response): 33 s on 16 vCPUs (AMD EPYC).", "pydefect, finite-size charge corrections, 14 runs: 2 to 4 s each on 4 vCPUs, summing to 34 s.", "Its runs, timed or not, include those on the perfect crystal, and the semilocal search for the defect's structures."]}}